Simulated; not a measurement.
{"formula": "SrTeO4", "space_group": "C2/c", "property": "band gap", "method": {"name": "HSE06, without phonons or spin–orbit coupling, but for the values that name the coupling", "program": "dft", "known_error": "In our tests on 150 semiconductors to which it gave 1 to 4 eV, HSE06 missed the measured gap by 0.3 eV on average, and was up to about 1 eV too narrow in ionic ones."}, "notes": ["HSE06's band edges were sought on its k-mesh, at points where the ground state's bands lie at or near their edges, and where its own levels pointed to a narrower gap. So a place that symmetry doesn't fix is usually taken from those bands, and is only rough.", "The change that spin–orbit coupling makes to the gap is from HSE06 made self-consistent with it.", "Coordinates of k are in the reciprocal axes of the conventional cell."], "structure": {"cell": {"a": 7.354, "b": 11.377, "c": 4.992, "beta": 124.59}, "sites": [["Sr", "4e", 0, 0.1489, 0.25], ["Te", "4e", 0, 0.587, 0.25], ["O", "8f", 0.1561, 0.3039, 0.6868], ["O", "8f", 0.1932, 0.4603, 0.2066]], "relaxed_in": "r²SCAN", "starting_structure": "a calculated one from the Alexandria database"}, "values": {"band_gap_eV": 3.41, "gap_type": "indirect", "valence_top_at": "near k = (0, 1, 0.15)", "conduction_bottom_at": "Γ", "least_direct_gap_eV": 3.45, "least_direct_gap_at": "Γ", "band_gap_with_spin_orbit_eV": 3.42, "least_direct_gap_with_spin_orbit_eV": 3.46}, "ground_state": {"method": "r²SCAN", "program": "dft", "energy_above_hull_meV_per_atom": 80, "band_gap_eV": 2.29, "band_gap_with_spin_orbit_eV": 2.29, "magnetic_order": "none"}, "notes_on_the_results": {"notes": ["The remaining notes are on the crystal's structure and ground state.", "The crystal lies 80 meV per atom above another structure of this formula, a measured one (COD 2020520) in space group Pbcn."]}, "run_times": {"this_property": ["HSE06 single point with band energies, 2 runs (12 atoms): 6 s (24 k-points, bands at 1 k-point) and 21 s (48 k-points, bands at 3 k-points) on 16 vCPUs.", "HSE06+SOC single point with band energies (12 atoms, 24 k-points, bands at 1 k-point): 34 s on 16 vCPUs (AMD EPYC).", "Together these used 16 vCPU-minutes."]}}